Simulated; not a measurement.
{"formula": "Ta4Nb5V", "space_group": "P4/mmm", "property": "relaxed structure and formation energy", "method": {"name": "r²SCAN", "program": "dft", "known_error": "On magnetic metals in our tests, it missed measured formation enthalpies by 0.08 eV per atom and volumes by 2% on average. Its competing phases and elements may have used any of our builds. Put on one zero, their energies agreed within 0.13 meV per atom in nine of ten, but about one magnetic run in fifty ended in another state."}, "notes": ["A learned potential took the relaxation's first steps, and DFT finished it. No distortion of lower symmetry was looked for, except any that an order of spins or orbitals brings, so the crystal may be unstable against one.", "The values with spin–orbit coupling rest on a further run, with no atom moved and the spins started along c. All the others leave it out.", "The hull is built from a list of measured and predicted phases of these elements, in the same method. Most of those were relaxed by a learned potential and then loosely by DFT, which in a few left the potential's cell as it was.", "In our tests the cohesive energies of 22 transition metals missed by 0.4 eV per atom on average, and a compound carries its elements' errors in proportion.", "The states at the Fermi level are averaged over about 0.1 eV.", "A label such as Ta1 counts that element's sites, in the structure's order.", "The formation energy is relative to bcc Ta, bcc Nb and bcc V.", "Our list of phases has no other structure of this formula, so none was compared.", "r²SCAN can give a metal moments that are too large, or that the real one lacks, and can choose the wrong order."], "values": {"formation_energy_eV_per_atom": 0.014, "energy_above_hull_meV_per_atom": 39, "cohesive_energy_eV_per_atom": 6.85, "band_gap_eV": 0.0, "states_at_fermi_level_per_eV_per_atom": 1.28, "unenhanced_sommerfeld_coefficient_mJ_per_K2_per_mol_of_atoms": 3.01, "density_g_per_cm3": 11.62, "volume_Å3_per_atom": 17.71, "magnetic_order": "antiferromagnetic", "kind_of_order_is_decided_in_this_method": true, "net_moment_μB_per_formula_unit": 0.0, "formation_energy_with_spin_orbit_eV_per_atom": 0.012, "band_gap_with_spin_orbit_eV": 0.0, "states_at_fermi_level_with_spin_orbit_per_eV_per_atom": 1.31, "dimensions_of_bonding": 3, "is_polar": false, "nearest_neighbours_Å": {"Nb–V": 2.79, "Ta–Nb": 2.85}, "neighbours": {"Ta1": "8 Nb (4 at 2.86 and 4 at 2.87 Å) and 6 Ta (4 at 3.30 and 2 at 3.31 Å)", "Ta2": "8 Nb (4 at 2.85 and 4 at 2.86 Å), 1 V at 3.19 Å and 5 Ta (4 at 3.30 and 1 at 3.31 Å)", "Nb1": "8 Ta at 2.86 Å and 6 Nb (4 at 3.30 and 2 at 3.32 Å)", "Nb2": "8 Ta (4 at 2.85 and 4 at 2.87 Å) and 6 Nb (1 at 3.29, 4 at 3.30 and 1 at 3.32 Å)", "Nb3": "4 V at 2.79 Å, 4 Ta at 2.86 Å and 6 Nb (1 at 3.08, 1 at 3.29 and 4 at 3.30 Å)", "V": "8 Nb at 2.79 Å, 2 Ta at 3.19 Å and 4 V at 3.30 Å"}, "lowest_mixture_of_other_formulas": [{"formula": "Ta2Nb3", "space_group": "C2/m", "share_of_atoms": 0.833, "formation_energy_eV_per_atom": -0.005, "structure_is_by_analogy": true}, {"formula": "TaV2", "space_group": "P6_3/mmc", "share_of_atoms": 0.15, "formation_energy_eV_per_atom": -0.136, "structure_is_by_analogy": true}, {"formula": "Ta", "space_group": "P-42_1m", "share_of_atoms": 0.017, "formation_energy_eV_per_atom": -0.01, "lies_below_the_elements_reference": true, "structure_is_from": "the Materials Project"}], "energy_above_that_mixture_meV_per_atom": 39}, "structure": {"cell": {"a": 3.296, "c": 16.306}, "sites": [["Ta", "2g", 0, 0, 0.1015], ["Ta", "2g", 0, 0, 0.3043], ["Nb", "1c", 0.5, 0.5, 0], ["Nb", "2h", 0.5, 0.5, 0.2037], ["Nb", "2h", 0.5, 0.5, 0.4055], ["V", "1b", 0, 0, 0.5]], "relaxed_in": "r²SCAN", "before_relaxation": {"source": "a calculated one from the Alexandria database", "space_group": "P4/mmm", "cell": {"a": 3.292, "c": 16.46}, "sites": [["Ta", "2g", 0, 0, 0.1017], ["Ta", "2g", 0, 0, 0.3052], ["Nb", "1c", 0.5, 0.5, 0], ["Nb", "2h", 0.5, 0.5, 0.2038], ["Nb", "2h", 0.5, 0.5, 0.4072], ["V", "1b", 0, 0, 0.5]]}}, "notes_on_the_results": {"notes": ["The TaV₂ in the mixture lies 15 meV per atom below a measured form, which is in space group Fd-3m (COD 1527465)."]}, "run_times": {"relaxation_and_ground_state": ["The learned potential PET-OMat, first guess at the structure, which DFT may not use (10 atoms): 8 s on 4 vCPUs (Intel Xeon).", "r²SCAN single point, 4 runs (10 atoms): from 11 s (50 k-points, spin-polarised) to 37 s (484 k-points, spin-polarised) on 4 vCPUs (AMD EPYC), summing to 79 s.", "r²SCAN single point, 7 runs (spin-polarised): from 14 s (20 atoms, 128 k-points, light settings) to 54 s (40 atoms, 64 k-points, light settings) on 16 vCPUs (AMD EPYC), summing to 2.8 min.", "r²SCAN relaxation, 2 runs (spin-polarised): 15 s (10 atoms, 256 k-points, 5 steps) and 32 s (20 atoms, 128 k-points, 4 steps) on 16 vCPUs (AMD EPYC).", "r²SCAN single point with band energies (20 atoms, 256 k-points, bands at 91 k-points, spin-polarised): 59 s on 16 vCPUs (AMD EPYC).", "r²SCAN single point with density of states (20 atoms, 49 k-points, 392-point k-mesh for the density of states, spin-polarised): 21 s on 16 vCPUs (AMD EPYC).", "r²SCAN+SOC single point with density of states (20 atoms, 49 k-points, 392-point k-mesh for the density of states): 59 s on 16 vCPUs (AMD EPYC).", "Together these used 1.7 vCPU-hours."]}}